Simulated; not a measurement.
{"formula": "TiRu7O16", "space_group": "Immm", "property": "vacancy", "of": {"defect": "O vacancy", "site": ["O", "4e", 0.3061, 0, 0], "charge": 0}, "method": {"name": "r²SCAN supercell, relaxed in a fixed cell", "program": "dft", "known_error": "In 25 pure metals the vacancy's energy was 0.3 eV from the measured one on average and up to 1.1 eV off, and O's in twelve oxides 0.8 eV and up to 1.9; no alloy or metallic compound was checked, and of magnetic compounds only two oxides, whose O vacancies were 0.3 and 0.9 eV too high."}, "notes": ["It is in a ferrimagnetic supercell of 96 atoms that repeats every 9.1 Å.", "In the compound the chemical potential of O is at most its element's, and wherever it is lower, the vacancy costs less by as much.", "An element's sites are numbered in the order in which the structure lists them.", "The remaining notes are on the crystal's structure and ground state.", "Without a U, r²SCAN can turn an insulating oxide or halide with moments into a metal.", "r²SCAN can give a metal moments that are too large, or that the real one lacks, and can choose the wrong order."], "caution": "The crystal's structure or ground state is in some doubt; see the notes after the results.", "structure": {"cell": {"a": 6.401, "b": 6.406, "c": 12.325}, "sites": [["Ti", "2a", 0, 0, 0], ["Ru", "2c", 0.5, 0.5, 0], ["Ru", "4i", 0, 0, 0.2483], ["Ru", "4j", 0.5, 0, 0.126], ["Ru", "4j", 0.5, 0, 0.3744], ["O", "4e", 0.3061, 0, 0], ["O", "4f", 0.1958, 0.5, 0], ["O", "8l", 0, 0.1962, 0.374], ["O", "8l", 0, 0.1973, 0.1222], ["O", "8m", 0.3018, 0, 0.2499]], "relaxed_in": "r²SCAN", "starting_structure": "an ordered model of a disordered alloy, made by putting other elements into a structure from the Materials Project or the Crystallography Open Database and relaxing it with the learned potential PET-OMat"}, "values": {"formation_energy_with_its_atom_put_in_its_element_eV": 3.55, "the_same_with_no_atom_moved_eV": 4.06, "element_as": "O₂ molecules", "change_of_net_moment_muB": 1.1}, "ground_state": {"method": "r²SCAN", "program": "dft", "energy_above_hull_meV_per_atom": 22, "magnetic_order": "ferrimagnetic"}, "notes_on_the_results": {"notes": ["Of the sites that DFT relaxed, the cheapest is O1.", "Relaxing moves the nearest atoms: 1 Ti by 0.24 Å outwards; 2 Ru by 0.01 Å inwards on average.", "A learned potential (PET-OMat) gave DFT its first guesses, and found no other low minimum by pushing the atoms around this vacancy. Also relaxed: O2, 0.29 eV higher (its largest move is Ru's 0.11 Å); O4, 0.30 eV higher (its largest move is Ti's 0.32 Å); O3, 0.38 eV higher (its largest move is Ru's 0.13 Å); O5, 0.44 eV higher. That comparison is only on the relaxation's coarser k-points.", "The remaining notes are on the crystal's structure and ground state.", "The ground state leaves out spin–orbit coupling, which is strong on Ru, and can change or remove the moments, and with them the order and any gap."]}, "run_times": {"this_property": ["The learned potential PET-OMat, relaxations of a supercell with a vacancy (95 atoms, 5 defect positions): 2.9 min on 16 vCPUs (AMD EPYC).", "r²SCAN relaxation in a fixed cell, 7 runs (3×3×3 k-mesh, spin-polarised): from 3.0 min (96 atoms, 5 steps) to 9.9 min (95 atoms, 13 steps) on 16 vCPUs (AMD EPYC), summing to 42 min.", "r²SCAN single point, 9 runs (spin-polarised): from 15 s (24 atoms, 108 k-points) to 9.8 min (95 atoms, 150 k-points) on 16 vCPUs (AMD EPYC), summing to 26 min.", "Together these used 19 vCPU-hours.", "Its runs, timed or not, include those on the perfect crystal, but not any shared ones behind its element's energy."]}}